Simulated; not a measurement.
{"formula": "LiYS2", "space_group": "R-3m", "property": "elastic stiffness", "method": {"name": "r²SCAN, from the stresses under strains of about 1% with the atoms relaxed, at 0 K", "program": "dft", "known_error": "In our tests of r²SCAN on semiconductors and insulators without moments, the bulk modulus was typically 6% from the measured one (167 crystals), and the shear modulus 4%, mostly too high (57)."}, "notes": ["The constants are the independent ones, in Voigt's notation, with x along a and y in the plane of a and b.", "The first three moduli are a polycrystal's, as Hill's means of Reuss's and Voigt's bounds, and they give the sound speeds and the Debye temperature. The hydrostatic bulk modulus is a single crystal's, in the limit of zero pressure. The minimum conductivity is Cahill's estimate of what vibrations alone would carry in the same solid fully disordered, at high temperature, and isn't the crystal's.", "An elastically stable crystal can still have unstable vibrations.", "The remaining notes are on the crystal's structure and ground state.", "The gap in r²SCAN is typically 20 to 30% too narrow, by our tests."], "structure": {"cell": {"a": 3.909, "c": 18.524}, "sites": [["Li", "3a", 0, 0, 0], ["Y", "3b", 0, 0, 0.5], ["S", "6c", 0, 0, 0.2499]], "relaxed_in": "r²SCAN", "starting_structure": "a calculated one from the Materials Project"}, "values": {"bulk_modulus_GPa": 51.1, "shear_modulus_GPa": 31.0, "young_modulus_GPa": 77.3, "poisson_ratio": 0.25, "elastically_stable": true, "elastic_constants_GPa": {"C11": 120, "C12": 32.7, "C13": 22.2, "C33": 78.2, "C44": 21.3, "C14": -6.4}, "density_g_per_cm3": 3.25, "hydrostatic_bulk_modulus_GPa": 49.7, "bulk_modulus_bounds_GPa": [49.7, 52.5], "shear_modulus_bounds_GPa": [28.6, 33.3], "universal_anisotropy_index": 0.88, "bulk_over_shear_modulus": 1.65, "young_moduli_along_x_y_z_GPa": [105, 105, 71.7], "linear_compressibilities_along_x_y_z_per_TPa": [5.11, 5.11, 9.89], "longitudinal_sound_speed_km_per_s": 5.33, "transverse_sound_speed_km_per_s": 3.09, "mean_sound_speed_km_per_s": 3.43, "debye_temperature_K": 373, "minimum_lattice_thermal_conductivity_W_per_m_K": 0.86}, "ground_state": {"method": "r²SCAN", "program": "dft", "energy_above_hull_meV_per_atom": 0, "magnetic_order": "none"}, "run_times": {"this_property": ["r²SCAN relaxation in a fixed cell for the elastic constants, 5 runs (4 atoms, 256 k-points): from 5 s (1 step) to 10 s (3 steps) on 4 vCPUs (AMD EPYC), summing to 38 s."]}}